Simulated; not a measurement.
{"formula": "C2H6BaN4O5", "space_group": "P2_1/c", "property": "spin–orbit splittings at the band edges", "method": {"name": "r²SCAN with spin–orbit coupling", "program": "dft", "known_error": "In our tests on 11 semiconductors with no atom heavier than tellurium, r²SCAN's split-off energies were typically 5% under the measured ones (in Carrier and Wei, arXiv:cond-mat/0403409), while its gaps are usually too narrow, and its spin splittings have had only one test against measurement (Sakano et al., arXiv:1205.3005)."}, "notes": ["The bands, and so the gap, were made self-consistent with spin–orbit coupling, with no atom moved.", "The crystal has an inversion, which with time reversal keeps every level twofold, so no band's spins are split.", "Coordinates of k are in the reciprocal axes of the conventional cell.", "The remaining notes are on the crystal's structure and ground state.", "The gap in r²SCAN+rVV10 is typically 20 to 30% too narrow, by our tests."], "values": {"r²SCAN_gap_without_the_coupling_eV": 4.8, "r²SCAN_gap_with_the_coupling_eV": 4.8, "valence_top_at": "near k = (0.33, 0.5, −0.42)", "conduction_bottom_at": "zone-boundary point k = (0.5, 0, 0)", "valence_spin_splitting_meV": 0, "valence_spin_splitting_coefficient_α_eV_Å": 0, "conduction_spin_splitting_meV": 0, "conduction_spin_splitting_coefficient_α_eV_Å": 0}, "structure": {"cell": {"a": 6.457, "b": 11.475, "c": 10.033, "beta": 90.98}, "sites": [["Ba", "4e", 0.0888, 0.1905, 0.0801], ["C", "4e", 0.1283, 0.5995, 0.6932], ["C", "4e", 0.1871, 0.9567, 0.3214], ["O", "4e", 0.0322, 0.6944, 0.6966], ["O", "4e", 0.1769, 0.5475, 0.5866], ["O", "4e", 0.251, 0.5787, 0.2932], ["O", "4e", 0.4084, 0.1204, 0.9079], ["O", "4e", 0.4747, 0.2465, 0.6837], ["N", "4e", 0.1995, 0.5994, 0.9384], ["N", "4e", 0.2227, 0.0705, 0.3357], ["N", "4e", 0.244, 0.5163, 0.0268], ["N", "4e", 0.2561, 0.0853, 0.466], ["H", "4e", 0.2479, 0.557, 0.1974], ["H", "4e", 0.3043, 0.5086, 0.3388], ["H", "4e", 0.4288, 0.1709, 0.8295], ["H", "4e", 0.4306, 0.6862, 0.3017], ["H", "4e", 0.4564, 0.6987, 0.8819], ["H", "4e", 0.4522, 0.5936, 0.5689]], "relaxed_in": "r²SCAN+rVV10", "starting_structure": "a measured one from the Crystallography Open Database"}, "ground_state": {"method": "r²SCAN+rVV10", "program": "dft", "energy_above_hull_meV_per_atom": 157, "magnetic_order": "none"}, "notes_on_the_results": {"notes": ["Without the coupling, neither edge is a threefold level that lies clear of the other bands, so no split-off energy is given."]}, "run_times": {"this_property": ["r²SCAN single point, 2 runs (72 atoms): 14 s (12 k-points) and 70 s (60 k-points) on 4 vCPUs (Intel Xeon 6975P-C).", "r²SCAN single point with band energies, 2 runs (72 atoms, 12 k-points): 30 s (bands at 48 k-points) and 31 s (bands at 50 k-points) on 16 vCPUs (AMD EPYC).", "r²SCAN+SOC single point with band energies (72 atoms, 12 k-points, with a search for the band edges over many further k-points): 53 s on 16 vCPUs (AMD EPYC).", "Together these used 36 vCPU-minutes."]}}